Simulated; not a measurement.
{"formula": "Sc2ZnSn", "space_group": "P4/mmm", "property": "magnetic ordering temperature, exchange couplings and magnons", "method": {"name": "r²SCAN linear response, with a classical Monte Carlo", "program": "The DFT code and UppASD 6.0.2"}, "notes": ["The spins are turned slightly, with all the electrons free to relax, and the energy is mapped on E = −Σ J e·e over pairs of unit vectors, so a positive J favours parallel spins.", "The Curie–Weiss temperature is much rougher than an ordering temperature, and can have the wrong sign where couplings compete.", "A coupling's neighbours are the number of such pairs that an atom of its first site has, on average.", "The values leave out spin–orbit coupling.", "The remaining notes are on the crystal's structure and ground state.", "r²SCAN can give a metal moments that are too large, or that the real one lacks, and can choose the wrong order."], "caution": "Some of these results are doubtful; see the notes after them.", "structure": {"cell": {"a": 4.434, "c": 4.152}, "sites": [["Sc", "2e", 0, 0.5, 0.5], ["Zn", "1a", 0, 0, 0], ["Sn", "1c", 0.5, 0.5, 0]], "relaxed_in": "r²SCAN", "starting_structure": "a calculated one from the Alexandria database"}, "values": {"neel_temperature_K": 180, "mean_field_temperature_K": 280, "curie_weiss_temperature_K": 258, "model_keeps_the_order": true, "magnon_bandwidth_meV": 652, "fastest_magnon_speed_km_per_s": 25, "mean_spins_with_what_they_induce_μB": {"Sc": 0.48}, "chief_couplings": [{"pair": "Sc–Sc", "distance_Å": 3.14, "neighbours": 4, "spins": "parallel", "J_meV": 18.3}, {"pair": "Sc–Sc", "distance_Å": 4.15, "neighbours": 2, "spins": "opposed", "J_meV": 3.5}, {"pair": "Sc–Sc", "distance_Å": 4.43, "neighbours": 2, "spins": "parallel", "J_meV": -5.4}, {"pair": "Sc–Sc", "distance_Å": 4.43, "neighbours": 2, "spins": "parallel", "J_meV": -2.8}, {"pair": "Sc–Sc", "distance_Å": 5.2, "neighbours": 8, "spins": "opposed", "J_meV": -1.1}, {"pair": "Sc–Sc", "distance_Å": 6.07, "neighbours": 4, "spins": "opposed", "J_meV": -1.5}, {"pair": "Sc–Sc", "distance_Å": 6.07, "neighbours": 4, "spins": "opposed", "J_meV": -0.3}, {"pair": "Sc–Sc", "distance_Å": 6.27, "neighbours": 4, "spins": "parallel", "J_meV": 2.2}]}, "ground_state": {"method": "r²SCAN", "program": "dft", "energy_above_hull_meV_per_atom": 99, "magnetic_order": "antiferromagnetic", "kind_of_order_is_decided_in_this_method": false}, "notes_on_the_results": {"notes": ["In this calculation it is a metal.", "All of one atom's couplings add up to: Sc +72.5 meV. In such a sum each counts as positive where it favours this order. The model fades them out between 12 and 24 Å, and each sum is of the faded ones, though the chief couplings are given whole. In the model, parallel spins lie 2.9 meV per spin above this order, with the structure held.", "In the model this order is stable against every small turn, so no spiral, canting or other order lies lower.", "Moments this small change their size as they turn, which the model leaves out, so the temperatures may be wrong by a factor of two or more. Couplings that oppose this order cancel 34% of those that favour it. The Monte Carlo's figure is sensitive to errors in that share.", "The magnons are from linear spin-wave theory without anisotropy. The long waves' speed in the slowest direction couldn't be settled. The higher magnons would be broadened by the electrons' spin flips. The model holds these small moments at a fixed size, so its magnons may be far off.", "The response is on a k-mesh of 512 points, with a smearing of 0.1 eV.", "A metal's distant couplings converge slowly. In our test on 142 metals of up to 16 atoms, by the force theorem, a k-mesh 1.5 times as fine, with the couplings faded out by 36 Å, changed the mean-field temperature by a median 1%. It changed those stiffnesses and magnon speeds that we would give as values by a median 3%, and one in ten by over 14%, and it reversed the order's stability against small turns in 9 of the metals.", "The remaining notes are on the crystal's structure and ground state.", "The magnetic order is undecided, since the lowest states are too close to rank with confidence."]}, "run_times": {"this_property": ["r²SCAN single point (8 atoms, 100 k-points, spin-polarised, light settings): 10 s on 4 vCPUs (Intel Xeon).", "r²SCAN single point with exchange couplings (8 atoms, 512 k-points, spin-polarised): 9.7 min on 8 vCPUs (Intel Xeon).", "UppASD, classical Heisenberg Monte Carlo temperature scan with the model's ground state and spin waves (4 spins and 2,836 couplings per cell, supercells of some thousands of spins): 7.0 min on 4 vCPUs (AMD EPYC).", "Together these used 1.8 vCPU-hours."]}}